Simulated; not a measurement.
{"formula": "Ta14WFe", "space_group": "Cmmm", "property": "electric field gradients and quadrupole couplings", "method": {"name": "r²SCAN", "program": "dft", "known_error": "In our tests on 74 crystals, none a known magnet or with a U, 83 quadrupole couplings lay typically 10% from the measured ones, but small ones can be far off, and in four salts with nearly degenerate d orbitals Fe's Mössbauer splittings were mostly 1.6 to 3 times too large."}, "notes": ["The gradients are for atoms at rest. Vzz is the tensor's principal value of largest size. A coupling is the size of eQVzz/h, for the isotope's tabulated quadrupole moment Q (Stone, IAEA, INDC(NDS)-0833, 2021). A site's number counts its element's sites in the structure's order.", "Spin–orbit coupling is left out, which can move the gradients at and beside Ta and W. In our tests it moved some heavy elements' by next to nothing, and Bi's in Bi₂Se₃ by over half.", "We haven't compared a gradient at W with measurement, so the known error doesn't cover it.", "The gradients are those of the magnetic state, whose order, uneven filling of the orbitals or slight distortion can give a site a gradient or an asymmetry that the structure's symmetry forbids. Where it makes a site's atoms differ, the largest is given. An NQR line leaves out the hyperfine field of that order, which would split it.", "The remaining notes are on the crystal's structure and ground state.", "r²SCAN puts the magnetic metals Cr, Fe and Co too low in energy beside many of their compounds, so one that has been made can seem unstable, most of all where that element is among its competing phases.", "r²SCAN can give a metal moments that are too large, or that the real one lacks, and can choose the wrong order."], "caution": "Some of these results are doubtful; see the notes after them.", "structure": {"cell": {"a": 6.525, "b": 9.284, "c": 9.224}, "sites": [["Ta", "2a", 0, 0, 0], ["Ta", "2b", 0.5, 0, 0], ["Ta", "4e", 0.25, 0.25, 0], ["Ta", "4f", 0.25, 0.25, 0.5], ["Ta", "8n", 0, 0.2504, 0.2488], ["Ta", "8o", 0.249, 0, 0.2623], ["W", "2c", 0.5, 0, 0.5], ["Fe", "2d", 0, 0, 0.5]], "relaxed_in": "r²SCAN", "starting_structure": "a guess, made by putting other elements into a known structure and scaling its cell"}, "values": {"sites": {"Ta1": {"Vzz_1e21_V_per_m2": 3.78, "asymmetry": 0.77, "Vzz_axis": "along a", "isotope": "181Ta", "quadrupole_coupling_size_MHz": 290, "highest_NQR_line_MHz": 58.1}, "Ta2": {"Vzz_1e21_V_per_m2": 2.7, "asymmetry": 0.7, "Vzz_axis": "along a", "isotope": "181Ta", "quadrupole_coupling_size_MHz": 207, "highest_NQR_line_MHz": 42.0}, "Ta3": {"Vzz_1e21_V_per_m2": -4.63, "asymmetry": 0.78, "Vzz_axis": "at 55° to its shortest bond (to Ta)", "isotope": "181Ta", "quadrupole_coupling_size_MHz": 355, "highest_NQR_line_MHz": 71.1}, "Ta4": {"Vzz_1e21_V_per_m2": -8.48, "asymmetry": 0.76, "Vzz_axis": "towards a neighbouring W", "isotope": "181Ta", "quadrupole_coupling_size_MHz": 650, "highest_NQR_line_MHz": 131}, "Ta5": {"Vzz_1e21_V_per_m2": 8.48, "asymmetry": 0.03, "Vzz_axis": "at 53° to its shortest bond (to Ta)", "isotope": "181Ta", "quadrupole_coupling_size_MHz": 650, "highest_NQR_line_MHz": 139}, "Ta6": {"Vzz_1e21_V_per_m2": -3.75, "asymmetry": 0.18, "Vzz_axis": "along its bonds to Ta and W", "isotope": "181Ta", "quadrupole_coupling_size_MHz": 287, "highest_NQR_line_MHz": 61.3}, "W": {"Vzz_1e21_V_per_m2": 16.1, "asymmetry": 0.48}, "Fe": {"Vzz_1e21_V_per_m2": 0.53, "asymmetry": 0.46}}}, "ground_state": {"method": "r²SCAN", "program": "dft", "energy_above_hull_meV_per_atom": 43, "magnetic_order": "antiferromagnetic"}, "notes_on_the_results": {"notes": ["At Ta1, a coarser mesh of k-points changes the gradient by 19%.", "At Ta2, a coarser mesh of k-points changes the gradient by 7%.", "At Ta3, a coarser mesh of k-points changes the gradient by 15%.", "At Ta4, a coarser mesh of k-points changes the gradient by 6%.", "At Ta5, a coarser mesh of k-points changes the gradient by 9%.", "At Ta6, a coarser mesh of k-points changes the gradient by 24%.", "By Löwdin's projections, Ta3's d orbitals hold 4.20 electrons, and dxy + dx²−y² − (dxz + dyz)/2 − dz² is −0.01, with z along the axis of Vzz; Ta4's d orbitals hold 4.06 electrons, and dxy + dx²−y² − (dxz + dyz)/2 − dz² is 0.00, with z along the axis of Vzz; Ta5's d orbitals hold 4.18 electrons, and dxy + dx²−y² − (dxz + dyz)/2 − dz² is 0.00, with z along the axis of Vzz. These counts move charge from anions to cations, so they compare only between sites with like neighbours, and to about 0.03 electron. A positive imbalance makes Vzz more positive, but uneven p orbitals, which aren't counted, often outweigh it.", "At W and Fe, a coarser mesh of k-points may change the gradient by up to a quarter, or by 0.04 × 10²¹ V/m² where it is small."]}, "run_times": {"this_property": ["r²SCAN single point with electric field gradients, 2 runs (32 atoms, spin-polarised): 39 s (120 k-points) and 61 s (192 k-points) on 16 vCPUs (AMD EPYC).", "r²SCAN single point (32 atoms, 384 k-points, spin-polarised): 2.1 min on 16 vCPUs (AMD EPYC).", "Together these used 60 vCPU-minutes."]}}